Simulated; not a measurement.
{"formula": "BiMg2ScO6", "space_group": "R3", "property": "Seebeck coefficient against doping and temperature", "of": {"carriers": "electrons"}, "method": {"name": "Boltzmann equation at a constant relaxation time, on HSE06's bands with spin–orbit coupling, as our own script fitted them to its levels and r²SCAN's", "program": "The DFT code and BoltzTraP2 26.3.1", "known_error": "In our only tests with gaps over 1 eV in r²SCAN, on three oxides and TiCoSb, whose gaps reach 2.2 eV, it fell short of all 14 measured coefficients, typically by a third."}, "notes": ["BoltzTraP2 interpolated the bands from 171 k-points that symmetry leaves distinct, and misses further points near the edges by about 4 meV.", "Each mass is that of one parabolic band with as many electrons and the same conductivity or Seebeck coefficient.", "The values without an axis are for grains of all orientations side by side.", "While one sign of carrier conducts, the coefficient depends on how the relaxation time changes with energy, and not on its length. The second set of values has scattering in proportion to the density of states, which in doped crystals missed measurements by more, nearly always falling short, and sometimes had the wrong sign.", "The highest power factor is sought among the dopings of 10¹⁷ to 10²¹ per cm³ that give the coefficient the carriers' own sign, and leave the Fermi level within 0.5 eV of the gap.", "Doping only moves the Fermi level in the static crystal's bands, which is crude at 10²¹ per cm³. Phonon drag and polarons are left out, and whether the crystal can be so doped or so heated isn't calculated.", "The remaining notes are on the crystal's structure and ground state.", "The gap in r²SCAN is typically 20 to 30% too narrow, by our tests."], "values": {"net_doping_per_cm3": [1e+18, 1e+19, 1e+20, 1e+21], "seebeck_coefficient_microvolt_per_K": {"300 K": [-424, -232, -81, -27], "600 K": [-518, -322, -146, -57], "900 K": [-584, -388, -203, -85]}, "seebeck_coefficient_with_scattering_by_density_of_states_microvolt_per_K": {"300 K": [-368, -181, -43, 36], "600 K": [-458, -262, -88, 34], "900 K": [-515, -318, -132, 14]}, "seebeck_coefficient_by_axis_microvolt_per_K": {"a": {"300 K": [-424, -232, -81, -25], "600 K": [-518, -322, -146, -54], "900 K": [-584, -387, -202, -82]}, "c": {"300 K": [-424, -232, -81, -31], "600 K": [-518, -323, -146, -64], "900 K": [-586, -390, -206, -92]}}, "conductivity_over_relaxation_time_1e18_per_ohm_m_s": {"300 K": [0.045, 0.45, 3.9, 20], "600 K": [0.04, 0.39, 3.6, 18], "900 K": [0.032, 0.31, 2.8, 15]}, "conductivity_over_relaxation_time_by_axis_1e18_per_ohm_m_s": {"a": {"300 K": [0.047, 0.47, 4.1, 21], "600 K": [0.042, 0.41, 3.7, 18], "900 K": [0.033, 0.33, 3.0, 15]}, "c": {"300 K": [0.041, 0.4, 3.6, 18], "600 K": [0.036, 0.36, 3.2, 17], "900 K": [0.029, 0.29, 2.6, 14]}}, "fermi_level_above_the_conduction_band_bottom_eV": {"300 K": [-0.06, 0.0, 0.12, 0.41], "600 K": [-0.18, -0.06, 0.09, 0.36], "900 K": [-0.34, -0.16, 0.04, 0.31]}, "conductivity_mass_in_electron_masses": {"300 K": [0.62, 0.63, 0.72, 1.4], "600 K": [0.71, 0.72, 0.79, 1.6], "900 K": [0.89, 0.9, 0.99, 1.9]}, "seebeck_mass_in_electron_masses": {"300 K": [0.58, 0.59, 0.61, 0.89], "600 K": [0.61, 0.61, 0.63, 0.97], "900 K": [0.68, 0.68, 0.71, 0.99]}, "highest_power_factor_over_relaxation_time_1e10_W_per_m_K2_s": {"300 K": 2.9, "600 K": 7.5, "900 K": 13}, "doping_at_that_power_factor_per_cm3": {"300 K": 4e+19, "600 K": 1e+20, "900 K": 2e+20}, "seebeck_coefficient_at_that_power_factor_microvolt_per_K": {"300 K": -137, "600 K": -146, "900 K": -148}, "gap_of_these_bands_eV": 3.58}, "structure": {"cell": {"a": 5.294, "c": 14.24}, "sites": [["Bi", "3a", 0, 0, 0], ["Mg", "3a", 0, 0, 0.2075], ["Mg", "3a", 0, 0, 0.7069], ["Sc", "3a", 0, 0, 0.4955], ["O", "9b", 0.034, 0.6692, 0.7683], ["O", "9b", 0.0336, 0.3659, 0.2687]], "relaxed_in": "r²SCAN", "starting_structure": "a calculated one from the Alexandria database"}, "ground_state": {"method": "r²SCAN", "program": "dft", "energy_above_hull_meV_per_atom": 5, "magnetic_order": "none"}, "notes_on_the_results": {"notes": ["The bands are r²SCAN's, corrected by a fit to HSE06's own levels at 44 k-points. Near the edges the fit misses a point that is left out of it by about 8 meV, on average.", "The bands have a gap of 3.58 eV, against a gap of 2.60 eV in r²SCAN with spin–orbit coupling.", "Within 0.3 eV of their bottom, the conduction bands have minima at Γ (one valley)."]}, "run_times": {"this_property": ["r²SCAN+SOC single point with band energies, 5 runs (10 atoms, 98 k-points): from 8 s (bands at 10 k-points) to 17 s (bands at 115 k-points) on 16 vCPUs, summing to 61 s.", "r²SCAN+SOC single point with band energies (10 atoms, 98 k-points, bands at 3 k-points): 16 s on 4 vCPUs (AMD EPYC).", "Gaussian-process model of a hybrid's correction to the bands, 3 runs: 1 to 2 s each on 4 vCPUs (AMD EPYC), summing to 4 s.", "HSE06+SOC single point with band energies, 2 runs (10 atoms, 50 k-points, light settings): 1.9 min (bands at 19 k-points) and 2.0 min (bands at 15 k-points) on 16 vCPUs.", "BoltzTraP2, band interpolation and Boltzmann transport (10 atoms, 18 bands, 171 irreducible k-points): 13 s on 4 vCPUs (AMD EPYC).", "BoltzTraP2, band interpolation and search for valleys (10 atoms, 18 bands, 171 irreducible k-points): 4 s on 4 vCPUs (AMD EPYC).", "Together these used 82 vCPU-minutes."]}}